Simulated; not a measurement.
{"formula": "MoB2", "space_group": "R-3m", "property": "a calculation that gave no result", "of": {"calculation": "a search for hops in a learned potential", "settings": {"ion": "B", "by": "interstitial"}}, "method": {"name": "a search for hops in a learned potential, for the crystal as relaxed in r²SCAN", "program": "UPET 0.3.1, and the DFT code"}, "caution": "Some of these results are doubtful; see the notes after them.", "structure": {"cell": {"a": 3.014, "c": 20.861}, "sites": [["Mo", "6c", 0, 0, 0.0755], ["B", "6c", 0, 0, 0.1816], ["B", "6c", 0, 0, 0.3322]], "relaxed_in": "r²SCAN", "starting_structure": "a calculated one from the Materials Project"}, "ground_state": {"method": "r²SCAN", "program": "dft", "energy_above_hull_meV_per_atom": 0, "magnetic_order": "none"}, "notes_on_the_results": {"notes": ["No barrier is given for interstitial B in all three directions, since the search in the learned potential failed to reach the saddle of a hop that may decide the barrier, and a second search, in PET-OMat, gave no sound path either. So DFT had no sound path to calculate. The search ran in the learned potential PET-MAD, in a supercell of 96 atoms that repeats every 9.8 Å, with the crystal's lattice held. The interstitial and its saddles were then relaxed again in a cell of 192 atoms (12.1 Å), whose energies are given. The interstitial is at (0.33, 0.67, 0.18), with 6 B at 1.80 to 1.90 Å and 3 Mo at 2.34 Å. Energies are counted from the interstitial's lowest form. The lowest hops are one in which 2 atoms move together, by 1.74 and 1.74 Å, with its saddle at 1.08 eV; one in which 2 atoms move together, by 4.16 and 3.17 Å, at 4.50 eV. Of 9 candidate hops, 6 were followed to a saddle, and 4 of those proved to be several hops in a row. As the potential relaxes them, without DFT, the hops that it followed to a saddle cross the crystal in all three directions at 4.50 eV, which is at best an upper limit. That figure doesn't count as a value. As the potential relaxes it, a form of the interstitial has equivalent places 0.7 Å apart, which the search counts as one. No saddle was sought for the step between them, so if the path needs that step, the barrier may be higher. Halfway along, and roughly relaxed by the potential in the smaller cell, one hop whose saddle wasn't reached lies at 4.53 eV. The search broke down there, so that is no result. Its band had its highest image at 5.31 eV when given up, which is no result either. The search was then repeated with PET-OMat as the potential. As the potential relaxes them, without DFT, the hops that it followed to a saddle cross the crystal in all three directions at 3.89 eV, which is at best an upper limit. That figure doesn't count as a value. Halfway along, and roughly relaxed by the potential in the smaller cell, one hop whose saddle wasn't reached lies at 1.47 eV. The search broke down there, so that is no result. Its band had its highest image at 41.88 eV when given up, which is no result either. Every barrier, place, length and energy here, but the perfect crystal's, comes from structures that the learned potential relaxed and DFT didn't. Fixed settings of the search for hops, unless a run says otherwise: BFGS relaxes the defect's forms to 0.015 eV/Å or for 150 steps, whichever comes first. A band starts with 5 to 9 images between its ends, and has springs of 1 eV/Å² and the improved tangent. FIRE moves it to 0.3 eV/Å or for 25 steps, and then, with its top image climbing and looser limits for the others, to 0.04 eV/Å or for 80 steps. A band that passes a resting place is split there. A top image that hasn't settled is then moved on its own, by BFGS. A hop is given up if its ends relax to other places, if over 0.12 eV/Å is left on its top image, or if an atom jumps over 2.2 Å between images. In a larger cell BFGS relaxes each form and saddle to 0.01 eV/Å or for 110 steps, with a saddle kept from moving along its band. Any band still running 120 minutes into the search is stopped, and so is any relaxation at 180 minutes. In the supercell the potential has 1.09 eV for the saddle that limits its own easiest path, and on the same structures, with no atom moved, a second potential, PET-OMat, has 1.17 eV.", "In hindsight, the atoms don't move in step in the hop whose moves are 4.16 and 3.17 Å, though they're said to move together. At the top of its path, at least one of them has under a third of the fastest one's pace, for the length of its move."]}, "run_times": {"this_calculation": ["The learned potential PET-MAD, relaxations and nudged elastic bands for an interstitial's hops (97 atoms, at least 6 paths, minima and saddles relaxed again with 193 atoms): 73 min on 16 vCPUs (Intel Xeon).", "The learned potential PET-OMat, relaxations and nudged elastic bands for an interstitial's hops (97 atoms, at least 6 paths, minima and saddles relaxed again with 193 atoms): 38 min on 16 vCPUs (AMD EPYC).", "Together these used 30 vCPU-hours."]}}